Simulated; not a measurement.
{"formula": "Li3CuO3", "space_group": "P4_2/mnm", "property": "dielectric response", "method": {"name": "r²SCAN perturbation theory, at 0 K", "program": "dft", "known_error": "In our tests against measurements, in r²SCAN, electronic permittivities under 5, in transition metals' compounds, were typically 10% off (4 crystals), and static ones under 20 were 4% off (85, mostly measured at room temperature)."}, "notes": ["Our six compounds of Cu had electronic permittivities 15 to 38% too high.", "The indices and the reflectance, at normal incidence, hold well below the gap and above the vibrations, and the polarisability is by Clausius and Mossotti's relation. A single permittivity is a mean over directions, and the single index and the reflectance follow from the mean electronic permittivity. The principal indices are listed lowest first, and the birefringence is their spread.", "Tensors have x along a and y in the plane of a and b, and a Born tensor is that of the atom at its site's listed position, with a row for each direction of the field. An element's sites are numbered in the structure's order.", "The listed frequencies are harmonic, at Γ and transverse, with each degenerate set given once. Stability away from Γ wasn't calculated.", "The remaining notes are on the crystal's structure and ground state.", "In our tests on oxides and fluorides of Cu or Ag that is beyond divalent, the gap in r²SCAN was typically 45 to 65% narrower than HSE06's, which may itself be too wide."], "values": {"static_permittivity": 13.8, "electronic_permittivity": 4.51, "ionic_permittivity": 9.25, "refractive_index": 2.12, "principal_refractive_indices": [1.727, 2.296, 2.296], "birefringence": 0.569, "reflectance_below_the_gap": 0.129, "electronic_polarisability_Å3_per_formula_unit": 8.59, "static_permittivity_tensor": [[18.3, 0, 0], [0, 18.3, 0], [0, 0, 4.67]], "electronic_permittivity_tensor": [[5.27, 0, 0], [0, 5.27, 0], [0, 0, 2.98]], "born_charges_e": [{"site": "Li1", "mean": 1.0, "tensor": [[1.0, 0.52, 0], [0.52, 1.0, 0], [0, 0, 1.0]]}, {"site": "Li2", "mean": 1.14, "tensor": [[1.45, -0.44, 0], [-0.12, 0.99, 0], [0, 0, 0.99]]}, {"site": "Cu", "mean": 1.28, "tensor": [[1.75, 0.51, 0], [0.51, 1.75, 0], [0, 0, 0.32]]}, {"site": "O1", "mean": -1.37, "tensor": [[-1.64, -0.06, 0], [-0.06, -1.64, 0], [0, 0, -0.84]]}, {"site": "O2", "mean": -1.59, "tensor": [[-2.24, 0.05, 0], [-0.41, -1.31, 0], [0, 0, -1.23]]}], "infrared_active_frequencies_cm-1": [126, 157, 227, 233, 292, 306, 416, 453, 469, 514, 533, 551, 578, 585, 595, 630, 655], "permittivity_that_each_adds": [4.28, 1.43, 0.0, 1.5, 0.02, 0.09, 0.08, 0.02, 0.13, 0.0, 0.44, 0.2, 0.15, 0.1, 0.72, 0.05, 0.04], "other_optical_frequencies_cm-1": [124, 125, 127, 146, 148, 162, 196, 211, 211, 223, 227, 265, 272, 284, 298, 304, 360, 362, 373, 404, 435, 446, 448, 465, 489, 510, 512, 523, 525, 560, 561, 567, 568, 574, 578, 594, 596, 596, 610, 614, 647, 657, 665, 671], "highest_polar_longitudinal_frequency_cm-1": 703}, "structure": {"cell": {"a": 8.658, "c": 3.563}, "sites": [["Li", "4f", 0.167, 0.167, 0], ["Li", "8i", 0.1404, 0.603, 0], ["Cu", "4f", 0.3867, 0.3867, 0], ["O", "4g", 0.3985, 0.6015, 0], ["O", "8i", 0.1776, 0.3877, 0]], "relaxed_in": "r²SCAN", "starting_structure": "a calculated one from the Materials Project"}, "ground_state": {"method": "r²SCAN", "program": "dft", "energy_above_hull_meV_per_atom": 0, "magnetic_order": "none"}, "notes_on_the_results": {"notes": ["Of the 9.25 that the ions add to the mean permittivity, 4.28 comes from the vibration at 126 cm⁻¹ (kinetic energy 67% Li, 17% Cu and 16% O), 1.50 from that at 233 cm⁻¹ (87% Li) and 1.43 from that at 157 cm⁻¹ (50% Cu, 32% O and 18% Li). The polar vibrations' mean frequency, weighted by what each adds and taken over inverse squares, is 160 cm⁻¹.", "The lowest optical vibration's kinetic energy is 44% O, 40% Cu and 16% Li, and the highest one's 63% O, 24% Li and 13% Cu.", "The structure's symmetry forbids piezoelectricity."]}, "run_times": {"this_property": ["r²SCAN DFPT Γ-point phonons, permittivity and Born charges with their ground state (28 atoms, 72 k-points, further k-points of its own for the field's response): 56 s on 16 vCPUs (AMD EPYC).", "r²SCAN DFPT Γ-point phonons with their ground state (28 atoms, 216 k-points): 91 s on 16 vCPUs (AMD EPYC).", "Together these used 39 vCPU-minutes."]}}